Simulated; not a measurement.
{"formula": "C5H11MnNO6", "space_group": "Cc", "property": "relaxed structure and formation energy", "method": {"name": "r²SCAN+U+rVV10 (U = 1.7 eV on Mn)", "program": "dft", "known_error": "On molecular and organic crystals with hydrogen in our tests, none with a Hubbard U, it put 14 formation energies 0.1 eV per atom below their measured enthalpies, and made volumes 5% too small, on average. Its competing phases and elements may have used any of our builds. Put on one zero, their energies agreed within 0.13 meV per atom in nine of ten, but about one magnetic run in fifty ended in another state."}, "notes": ["The hull is built from a list of measured and predicted phases of these elements, in the same method. Most of those were relaxed by a learned potential and then loosely by DFT, which in a few left the potential's cell as it was.", "The energies of the metals with a U, and of O₂, F₂ and Cl₂, each have a shift that is fitted to measured formation enthalpies.", "The formation energy leaves out zero-point energy, which matters with so much hydrogen, and in our tests those of compounds rich in N–H bonds lay 0.06 to 0.19 eV per atom below their measured enthalpies.", "An organic compound can lie far above the hull and still keep, since its bonds change only over high barriers.", "The groups are judged by their atoms' distances, and leave out bonds to metals.", "A label such as H1 counts that element's sites, in the structure's order.", "The formation energy is relative to N₂ molecules, H₂ molecules, Mn's fitted energy, graphite and O₂'s fitted energy.", "Our list of phases has no other structure of this formula, so none was compared.", "In our tests on oxides of divalent Mn or Ni, the gap in r²SCAN with a U was mostly too narrow, by up to 1.8 eV.", "r²SCAN+U+rVV10 can choose the wrong magnetic order, or give one to a crystal that really has none."], "caution": "Some of these results are doubtful; see the notes after them.", "values": {"formation_energy_eV_per_atom": -0.764, "energy_above_hull_meV_per_atom": 120, "band_gap_eV": 3.71, "gap_is_direct": true, "least_direct_gap_eV": 3.71, "density_g_per_cm3": 1.77, "volume_Å3_per_atom": 9.21, "magnetic_order": "antiferromagnetic", "kind_of_order_is_decided_in_this_method": true, "net_moment_μB_per_formula_unit": 0.0, "covalent_groups_of_non_metals_per_formula_unit": {"C2H8N": 1, "CHO2": 3}, "dimensions_of_bonding": 3, "is_polar": true, "nearest_neighbours_Å": {"N–H": 1.04, "H–C": 1.09, "C–O": 1.25, "Mn–O": 2.16}, "neighbours": {"N": "2 H at 1.04 Å (108° apart) and 2 C at 1.48 Å (C–N–C 113°)", "H1, H2, H3, H4, H5, H6, H7, H8 and H9": "1 C at 1.09 to 1.11 Å", "H10 and H11": "1 N at 1.04 Å, facing 1 O at 1.76 to 1.77 Å (N–H···O 169 to 174°)", "Mn": "6 O (2 at 2.16, 2 at 2.18 and 2 at 2.20 Å) [MnO₆ octahedron, angles 87 to 94°]", "C1, C3 and C4": "1 H at 1.10 to 1.11 Å and 2 O at 1.25 to 1.27 Å (O–C–O 124 to 125°)", "C2 and C5": "3 H at 1.09 Å and 1 N at 1.48 Å", "O1, O2, O3, O4, O5 and O6": "1 C at 1.25 to 1.27 Å and 1 Mn at 2.16 to 2.20 Å (C–O–Mn 122 to 126°)"}, "lowest_mixture_of_other_formulas": [{"formula": "(NH4)2CO3·H2O", "space_group": "Pnma", "share_of_atoms": 0.354, "formation_energy_eV_per_atom": -0.868, "structure_is_from": "OQMD"}, {"formula": "H2O", "space_group": "R-3", "share_of_atoms": 0.25, "formation_energy_eV_per_atom": -1.085, "structure_is_from": "the Materials Project"}, {"formula": "Mn(OH)2", "space_group": "P-3m1", "share_of_atoms": 0.208, "formation_energy_eV_per_atom": -1.465, "structure_is_from": "the Materials Project"}, {"formula": "C", "share_of_atoms": 0.188}], "energy_above_that_mixture_meV_per_atom": 120}, "measured": ["Measured at an unlisted temperature: a = 14.345 Å, b = 8.323 Å, c = 8.879 Å and β = 120.69° (Liu et al., The Journal of Physical Chemistry C, 2020; COD 1558582). The relaxed volume is 3.0% smaller. In the measured cell, the relaxed fractional coordinates put every atom but H within 0.14 Å of its measured place, and every H within 0.23 Å. A measured place of H is often rough, above all where it was found with X-rays, which hardly see H and put it too near the atom that it is bonded to.", "Measured: volume 9.50 Å³/atom (diffraction).", "Measured: volume 9.51 Å³/atom (185 K, diffraction)."], "structure": {"cell": {"a": 14.338, "b": 8.312, "c": 8.729, "beta": 121.81}, "sites": [["N", "4a", 0.0028, 0.1977, 0.0046], ["H", "4a", 0.0105, 0.3927, 0.8585], ["H", "4a", 0.0525, 0.336, 0.5162], ["H", "4a", 0.0622, 0.2074, 0.8313], ["H", "4a", 0.1118, 0.1677, 0.2836], ["H", "4a", 0.1128, 0.3624, 0.1963], ["H", "4a", 0.1756, 0.1969, 0.1569], ["H", "4a", 0.269, 0.0425, 0.0268], ["H", "4a", 0.2955, 0.4369, 0.4444], ["H", "4a", 0.4169, 0.2626, 0.2247], ["H", "4a", 0.4407, 0.253, 0.5184], ["H", "4a", 0.4903, 0.4264, 0.4873], ["Mn", "4a", 0.3014, 0.2514, 0.7652], ["C", "4a", 0.0534, 0.2031, 0.5175], ["C", "4a", 0.1083, 0.2333, 0.1729], ["C", "4a", 0.2645, 0.4752, 0.0024], ["C", "4a", 0.3287, 0.0281, 0.5114], ["C", "4a", 0.4974, 0.2367, 0.3425], ["O", "4a", 0.1437, 0.1317, 0.6011], ["O", "4a", 0.2504, 0.3331, 0.9453], ["O", "4a", 0.2456, 0.4752, 0.6193], ["O", "4a", 0.3562, 0.1644, 0.5872], ["O", "4a", 0.3653, 0.0299, 0.921], ["O", "4a", 0.4619, 0.3683, 0.9331]], "relaxed_in": "r²SCAN+U+rVV10 (U = 1.7 eV on Mn)", "before_relaxation": {"source": "a measured one from the Crystallography Open Database", "space_group": "Cc", "cell": {"a": 14.345, "b": 8.323, "c": 8.879, "beta": 120.69}, "sites": [["N", "4a", 0, 0.1917, 0], ["H", "4a", 0.0048, 0.3703, 0.8515], ["H", "4a", 0.0528, 0.3236, 0.5144], ["H", "4a", 0.056, 0.2101, 0.8342], ["H", "4a", 0.103, 0.1829, 0.263], ["H", "4a", 0.1138, 0.3425, 0.1793], ["H", "4a", 0.1636, 0.1826, 0.1579], ["H", "4a", 0.2801, 0.0345, 0.0292], ["H", "4a", 0.2835, 0.4463, 0.4496], ["H", "4a", 0.4297, 0.2723, 0.2405], ["H", "4a", 0.4426, 0.261, 0.5184], ["H", "4a", 0.4936, 0.403, 0.5014], ["Mn", "4a", 0.303, 0.2518, 0.7662], ["C", "4a", 0.0534, 0.2119, 0.5153], ["C", "4a", 0.1045, 0.2282, 0.1648], ["C", "4a", 0.2659, 0.4754, 0.0058], ["C", "4a", 0.3274, 0.0281, 0.5115], ["C", "4a", 0.4974, 0.2445, 0.3428], ["O", "4a", 0.1436, 0.1435, 0.6006], ["O", "4a", 0.2544, 0.3345, 0.9469], ["O", "4a", 0.2564, 0.4783, 0.6315], ["O", "4a", 0.3554, 0.1615, 0.5871], ["O", "4a", 0.3589, 0.0263, 0.9136], ["O", "4a", 0.4644, 0.3582, 0.9319]]}}, "notes_on_the_results": {"notes": ["DFT reaches this structure both by itself and after a learned potential has taken the relaxation's first steps. No distortion of lower symmetry was looked for, except any that an order of spins or orbitals brings, so the crystal may be unstable against one.", "The relaxed crystal is itself among the listed phases, one from the Materials Project, and the Materials Project or the COD lists a sample in its space group.", "In rougher runs, whose k-points may differ, another magnetic order lies only 2.3 meV per Mn above the one that is given, and has a gap in r²SCAN+U+rVV10 that is about 0.4 eV narrower.", "Occupations of the d shells' natural orbitals, out of 1 for each spin, with U = 1.7 eV on Mn: Mn, majority 1.00 × 3, 0.99 × 2 and minority 0.09, 0.08, 0.02 × 2, 0.01.", "The band gap is direct, at Γ. The valence bands are as high at the zone-boundary point k = (0, 0, 0.5), to within 0.01 eV. Here k is in the reciprocal axes of the conventional cell."]}, "run_times": {"relaxation_and_ground_state": ["The learned potential PET-OMat, first guess at the structure, which DFT may not use (48 atoms): 16 s on 4 vCPUs (Intel Xeon).", "r²SCAN+U+rVV10 single point, 13 runs (spin-polarised): from 10 s (96 atoms, 8 k-points, light settings) to 23 s (96 atoms, 18 k-points, light settings) on 16 vCPUs (AMD EPYC), summing to 3.2 min.", "r²SCAN+U+rVV10 relaxation, 4 runs (48 atoms, spin-polarised): from 32 s (16 k-points, 9 steps) to 61 s (96 k-points, 2 steps) on 16 vCPUs (AMD EPYC), summing to 3.0 min.", "r²SCAN+U+rVV10 single point with band energies, 2 runs (48 atoms, 96 k-points, spin-polarised): 69 s (bands at 53 k-points) and 1.8 min (bands at 120 k-points) on 16 vCPUs (AMD EPYC).", "Together these used 2.5 vCPU-hours."]}}